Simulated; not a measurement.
{"property": "hyperfine couplings of a paramagnetic defect, as ESR and ENDOR would see them", "host": "wurtzite GaN", "formula": "GaN", "defect": "Ge on a site of Ga next to an interstitial N", "symbol": "Ge_Ga–N_i", "charge": 1, "spin_S": "1/2", "method": "Every coupling is calculated by DFT, and not measured, in the plane-wave PAW program VASP 6.6.1 (a patched build), with the tensors as in Szász, Hornos, Marsman and Gali (Phys. Rev. B 88, 075202). Each is under its method's name: the screened hybrid HSE06; DD-PBE0, an unscreened hybrid with a share of 1/ε∞ = 0.184 of exact exchange (with ε∞ from r²SCAN in our DFT code); the meta-GGA r²SCAN; or the GGA PBEsol. With less exact exchange a trapped carrier tends to spread further. The cell has 156 sites, on r²SCAN's lattice from our DFT code, with the Γ point alone, a cutoff of 405 eV and the PAW files Ga_d_GW, Ge_d_GW and N. The starting structure and the spin came from an earlier search over sites, shapes and spins, in r²SCAN and HSE06 in our DFT code. HSE06 relaxed it at that spin, aiming at forces under 0.05 eV/Å. Each method was then made self-consistent at that one structure and spin, from HSE06's orbitals. To show the one k-point's error, which is probably smaller in the hybrids, PBEsol was also run on a 2×2×2 Monkhorst–Pack mesh. The contact term includes VASP's perturbative term for the core's polarisation at N, which VASP finds with a GGA's potential in every method. It leaves out the frozen core's polarisation at Ga and Ge. The calculation is scalar-relativistic, with no spin–orbit coupling, and so has no g shift and no orbital term. It has no vibrations either. Nuclear spins, moments and abundances are from EasySpin's table, after Stone (IAEA INDC(NDS)-0658 and 0650).", "lab_check": "For nuclei other than transition-metal guests' own, the method passed its check against 73 measured couplings of 45 centres: HSE06's median error in a coupling's size was 7%, with 65 within 30%. DD-PBE0's was 7%, r²SCAN's 10% and PBEsol's 19%. HSE06's median error in 16 measured quadrupole couplings' sizes was 8%, and 58 of 71 centres had the point group of their source's model. Signs weren't checked, and many of the measured values were read from abstracts or from others' tables. Another 8 measured centres have no finished calculation.", "known_error": "In tests in HSE06 on a few centres, the largest coupling of the atom with the most spin changed by up to 7% in a cell twice as large (5 centres, in SiC, AlN, Si₃N₄ and HfO₂), by up to 3% with a higher cutoff and finer grids (9 centres), and by under 1% when relaxed further (10). In the first two of those tests, weaker couplings changed by up to 11% and 6%. All of those were at the Γ point. For five more centres in smaller cells of InGaZnO₄, In₂O₃ and ZnO, three of them at a mean-value point, the higher cutoff and finer grids changed none by over 4%. In narrower gaps the spin reaches further, and the errors are larger: for Se⁺ in Si, in PBEsol, 512 sites on a mesh changed the nearest Si's coupling by about 20%, and a weaker one by over a factor of two. Each PAW file was tested on a few small radicals or free ions, against all-electron X2C in PySCF in the same functional, with the coupling's operator by our own code. Each isotope below has VASP's error in a for the worst test with s-like spin, and for the worst with pure p or d spin, whose a comes from polarisation alone, where there was such a test. Those errors are percentages of the all-electron HSE06 value, and a positive one lies on the side away from zero. With p or d spin, much of r²SCAN's and PBEsol's difference from HSE06 in a is this error in the core's treatment, so b and the atoms' spins compare the functionals more fairly. The field gradients weren't tested in that way. Quadrupole couplings of B, Zn, Ga, Ge and In may be somewhat off. Searching 61 defects again, with three times the random moves, found a lower state at 7 of their 183 stable charges (4%).", "definitions": "Couplings are for H = S·A·I, with the state's whole spin S, and include the sign of the isotope's magnetic moment. The isotropic part a is the contact term. The axial part b is half of the dipolar principal value of largest size, so an axial tensor has a + 2b along its axis and a − b across it. At g = 2, 28.0 MHz splits a line by 1 mT. Vzz is the electric field gradient's principal value of largest size, and η is |Vxx − Vyy|/|Vzz|. In the methods other than HSE06, b and Vzz are from the principal values whose axes lie nearest to HSE06's. An atom's spin is the net spin, in electrons, of all the space that is nearer to it than to any other atom, so a vacancy's is shared among its neighbours. The parts by angular momentum are those within its PAW sphere, which misses much of a diffuse orbital and can take in some of a neighbour's. Places are in Å from the defect's middle. They and the axes are in the Cartesian frame of the primitive cell below. A small v is a vacancy.", "structure_in_HSE06": {"in_words": "One Ge lies on a 4-fold site of Ga, with 4 N at 1.80 to 1.88 Å. One N lies 0.68 Å from a 4-fold site of N, with 1 N at 1.33 Å, 1 Ge at 1.80 Å and 1 Ga at 1.91 Å. Those two atoms are 1.80 Å apart. Of the host's other atoms, these have drawn apart: Ga–N from 1.95 to 2.64 Å.", "atoms_as_element_x_y_z_spin": ["N 0.44 -0.19 0.31 0.28", "Ge 0.05 -0.08 -1.45 0.02", "N -0.49 0.27 1.14 0.52", "N 1.62 -0.94 -1.96 0.01", "N -1.58 -0.89 -1.87 0.00", "N -0.02 1.75 -1.85 0.02", "Ga 1.81 -0.99 1.38 0.02", "Ga -0.07 2.07 1.57 0.01", "Ga -1.89 -0.95 1.49 0.01"]}, "spin_on_all_atoms_by_element": {"HSE06": {"Ga": 0.04, "Ge": 0.02, "N": 0.94}, "DD-PBE0": {"Ga": 0.05, "Ge": 0.02, "N": 0.93}, "r²SCAN": {"Ga": 0.04, "Ge": 0.02, "N": 0.93}, "PBEsol": {"Ga": 0.07, "Ge": 0.02, "N": 0.91}, "PBEsol on the mesh": {"Ga": 0.07, "Ge": 0.02, "N": 0.91}}, "isotopes": {"¹⁴N": {"I": "1", "γ/2π_MHz/T": 3.078, "Q_barn": 0.02044, "natural_abundance_percent": 99.632, "tests_on_radicals": {"with s-like spin": {"all_electron_a_in_HSE06_MHz": 127, "VASP's_error_percent": {"HSE06": 2, "r²SCAN": 13, "PBEsol": 5}}, "with pure p spin": {"all_electron_a_in_HSE06_MHz": 26.2, "VASP's_error_percent": {"HSE06": 6, "r²SCAN": 67, "PBEsol": 22}}, "VASP's_error_in_b_in_HSE06_percent": 3}}, "⁷³Ge": {"I": "9/2", "γ/2π_MHz/T": -1.49, "Q_barn": -0.19, "natural_abundance_percent": 7.73, "tests_on_radicals": {"with s-like spin": {"all_electron_a_in_HSE06_MHz": -209, "VASP's_error_percent": {"HSE06": -3, "r²SCAN": -4, "PBEsol": 0}}, "with pure p spin": {"all_electron_a_in_HSE06_MHz": -60.2, "VASP's_error_percent": {"HSE06": -12, "r²SCAN": -18, "PBEsol": 1}}, "VASP's_error_in_b_in_HSE06_percent": -1}}, "⁶⁹Ga": {"I": "3/2", "γ/2π_MHz/T": 10.248, "Q_barn": 0.171, "natural_abundance_percent": 60.108, "tests_on_radicals": {"with s-like spin": {"all_electron_a_in_HSE06_MHz": 1783, "VASP's_error_percent": {"HSE06": -1, "r²SCAN": -3, "PBEsol": 0}}, "with pure p spin": {"all_electron_a_in_HSE06_MHz": -310, "VASP's_error_percent": {"HSE06": 22, "r²SCAN": 31, "PBEsol": 5}}, "VASP's_error_in_b_in_HSE06_percent": -2}}}, "about_the_shells": "No symmetry was imposed on the runs. The approximate point group has those of the crystal's operations that keep the nearby atoms within 0.07 Å (0.2 Å in a flexible network, if its bonds match), and the main spins and their couplings within 15%, in HSE06 or on a mesh if one was run. Spins and tensors are averaged over it, since the supercell and its k-point often have less symmetry than the defect. Where they split like nuclei by more than that, the group found is too low. A shell is the nuclei of one element that lie about as far from the defect's middle and whose principal values match within about 5% of the largest, by symmetry or by chance. Its values are their mean, and its place, neighbours and axis are those of one of them. Only the defect's own atoms, those with the most spin and the most strongly coupled are given, and none that lies nearly as close to the defect's image in the next cell. The values are for one frozen structure, whose spin can be gathered on fewer atoms than ESR finds. A real centre that hops or tunnels between like distortions shows their average, and one on another of the host's sites may differ.", "approximate_point_group": "C1", "shells": [{"nucleus": "¹⁴N", "count": 1, "role": "the defect's own and the one with the most spin in HSE06", "place_Å": "-0.49 0.27 1.14", "neighbours": "1 N at 1.33 Å and 2 Ga at 1.89 to 1.90 Å", "spin_on_each_atom": {"HSE06": 0.523, "DD-PBE0": 0.5, "r²SCAN": 0.504, "PBEsol": 0.431, "PBEsol on the mesh": 0.435}, "spin_in_its_sphere_in_HSE06": {"s": 0.014, "p": 0.359}, "isotropic_a_MHz": {"HSE06": 21.3, "DD-PBE0": 18.0, "r²SCAN": 34.9, "PBEsol": 11.5, "PBEsol on the mesh": 11.7}, "core's_part_of_a_in_HSE06_MHz": -28.0, "axial_b_MHz": {"HSE06": 28.2, "DD-PBE0": 27.0, "r²SCAN": 27.8, "PBEsol": 22.8, "PBEsol on the mesh": 23.0}, "principal_values_in_HSE06_MHz": [77.7, -7.57, -6.3], "axis_of_b_in_HSE06": "0.31 -0.67 0.67", "quadrupole_coupling_eQVzz/h_MHz": {"HSE06": -4.04, "DD-PBE0": -4.05, "r²SCAN": -4.03, "PBEsol": -3.98, "PBEsol on the mesh": -3.93}, "η_in_HSE06": 0.21}, {"nucleus": "¹⁴N", "count": 1, "role": "the defect's own", "place_Å": "0.44 -0.19 0.31", "from_the_nearest_atom_with_the_most_spin_Å": 1.33, "neighbours": "1 N at 1.33 Å, 1 Ge at 1.80 Å and 1 Ga at 1.91 Å", "spin_on_each_atom": {"HSE06": 0.282, "DD-PBE0": 0.293, "r²SCAN": 0.279, "PBEsol": 0.308, "PBEsol on the mesh": 0.304}, "spin_in_its_sphere_in_HSE06": {"s": 0.006, "p": 0.186}, "isotropic_a_MHz": {"HSE06": 8.7, "DD-PBE0": 8.05, "r²SCAN": 16.9, "PBEsol": 6.63, "PBEsol on the mesh": 6.54}, "core's_part_of_a_in_HSE06_MHz": -14.9, "axial_b_MHz": {"HSE06": 15.5, "DD-PBE0": 15.9, "r²SCAN": 15.5, "PBEsol": 16.0, "PBEsol on the mesh": 15.8}, "principal_values_in_HSE06_MHz": [39.8, -7.09, -6.58], "axis_of_b_in_HSE06": "-0.02 0.91 -0.42", "quadrupole_coupling_eQVzz/h_MHz": {"HSE06": -4.48, "DD-PBE0": -4.34, "r²SCAN": -4.42, "PBEsol": -3.82, "PBEsol on the mesh": -3.85}, "η_in_HSE06": 0.38}, {"nucleus": "⁷³Ge", "count": 1, "role": "the defect's own", "place_Å": "0.05 -0.08 -1.45", "from_the_nearest_atom_with_the_most_spin_Å": 2.66, "neighbours": "4 N at 1.80 to 1.88 Å", "spin_on_each_atom": {"HSE06": 0.022, "DD-PBE0": 0.022, "r²SCAN": 0.021, "PBEsol": 0.021, "PBEsol on the mesh": 0.021}, "spin_in_its_sphere_in_HSE06": {"s": 0.007, "p": 0.017, "d": 0.006}, "isotropic_a_MHz": {"HSE06": -22.0, "DD-PBE0": -20.5, "r²SCAN": -22.8, "PBEsol": -18.0, "PBEsol on the mesh": -18.7}, "axial_b_MHz": {"HSE06": -2.66, "DD-PBE0": -2.54, "r²SCAN": -2.61, "PBEsol": -2.15, "PBEsol on the mesh": -2.2}, "principal_values_in_HSE06_MHz": [-27.3, -19.6, -19.0], "axis_of_b_in_HSE06": "0.27 0.25 0.93", "quadrupole_coupling_eQVzz/h_MHz": {"HSE06": 15.7, "DD-PBE0": 15.3, "r²SCAN": 14.4, "PBEsol": 14.4, "PBEsol on the mesh": 14.3}, "η_in_HSE06": 0.93}, {"nucleus": "⁶⁹Ga", "count": 1, "place_Å": "1.81 -0.99 1.38", "from_the_nearest_atom_with_the_most_spin_Å": 2.64, "neighbours": "4 N at 1.91 to 1.94 Å", "spin_on_each_atom": {"HSE06": 0.018, "DD-PBE0": 0.017, "r²SCAN": 0.018, "PBEsol": 0.017, "PBEsol on the mesh": 0.017}, "spin_in_its_sphere_in_HSE06": {"s": 0.005, "p": 0.015, "d": 0.008}, "isotropic_a_MHz": {"HSE06": 84.4, "DD-PBE0": 78.9, "r²SCAN": 86.3, "PBEsol": 68.1, "PBEsol on the mesh": 69.8}, "axial_b_MHz": {"HSE06": 13.3, "DD-PBE0": 12.9, "r²SCAN": 13.1, "PBEsol": 11.3, "PBEsol on the mesh": 11.6}, "principal_values_in_HSE06_MHz": [111, 71.8, 70.4], "axis_of_b_in_HSE06": "0.78 -0.36 0.52", "quadrupole_coupling_eQVzz/h_MHz": {"HSE06": 28.8, "DD-PBE0": 28.7, "r²SCAN": 28.3, "PBEsol": 27.9, "PBEsol on the mesh": 28.0}, "η_in_HSE06": 0.4}, {"nucleus": "⁶⁹Ga", "count": 1, "place_Å": "-0.07 2.07 1.57", "from_the_nearest_atom_with_the_most_spin_Å": 1.9, "neighbours": "4 N at 1.90 to 1.93 Å", "spin_on_each_atom": {"HSE06": 0.009, "DD-PBE0": 0.011, "r²SCAN": 0.009, "PBEsol": 0.015, "PBEsol on the mesh": 0.015}, "spin_in_its_sphere_in_HSE06": {"p": 0.006, "d": 0.008}, "isotropic_a_MHz": {"HSE06": 3.83, "DD-PBE0": 13.4, "r²SCAN": 5.56, "PBEsol": 36.7, "PBEsol on the mesh": 37.0}, "axial_b_MHz": {"HSE06": 8.77, "DD-PBE0": 9.59, "r²SCAN": 8.96, "PBEsol": 11.2, "PBEsol on the mesh": 10.8}, "principal_values_in_HSE06_MHz": [21.4, -5.76, -4.12], "axis_of_b_in_HSE06": "0.21 0.88 0.43", "quadrupole_coupling_eQVzz/h_MHz": {"HSE06": 23.7, "DD-PBE0": 23.6, "r²SCAN": 23.3, "PBEsol": 23.2, "PBEsol on the mesh": 23.1}, "η_in_HSE06": 0.3}, {"nucleus": "⁶⁹Ga", "count": 1, "place_Å": "-1.64 4.66 1.40", "from_the_nearest_atom_with_the_most_spin_Å": 4.54, "neighbours": "4 N at 1.93 to 1.95 Å", "spin_on_each_atom": {"HSE06": 0.004, "DD-PBE0": 0.004, "r²SCAN": 0.005, "PBEsol": 0.005, "PBEsol on the mesh": 0.006}, "spin_in_its_sphere_in_HSE06": {"s": 0.001, "p": 0.003, "d": 0.001}, "isotropic_a_MHz": {"HSE06": 14.5, "DD-PBE0": 16.0, "r²SCAN": 18.0, "PBEsol": 22.1, "PBEsol on the mesh": 24.2}, "axial_b_MHz": {"HSE06": 2.26, "DD-PBE0": 2.4, "r²SCAN": 2.7, "PBEsol": 3.03, "PBEsol on the mesh": 2.96}, "principal_values_in_HSE06_MHz": [19.0, 12.3, 12.1], "axis_of_b_in_HSE06": "0.10 0.91 0.40", "quadrupole_coupling_eQVzz/h_MHz": {"HSE06": -5.1, "DD-PBE0": -5.05, "r²SCAN": -5.07, "PBEsol": -4.92, "PBEsol on the mesh": -4.85}, "η_in_HSE06": 0.37}, {"nucleus": "¹⁴N", "count": 1, "place_Å": "-1.65 2.82 0.77", "from_the_nearest_atom_with_the_most_spin_Å": 2.83, "neighbours": "4 Ga at 1.93 to 1.96 Å", "spin_on_each_atom": {"HSE06": 0.038, "DD-PBE0": 0.04, "r²SCAN": 0.043, "PBEsol": 0.047, "PBEsol on the mesh": 0.046}, "spin_in_its_sphere_in_HSE06": {"s": 0.004, "p": 0.027}, "isotropic_a_MHz": {"HSE06": 9.42, "DD-PBE0": 9.43, "r²SCAN": 10.8, "PBEsol": 9.71, "PBEsol on the mesh": 10.1}, "core's_part_of_a_in_HSE06_MHz": -1.88, "axial_b_MHz": {"HSE06": 2.06, "DD-PBE0": 2.12, "r²SCAN": 2.33, "PBEsol": 2.37, "PBEsol on the mesh": 2.34}, "principal_values_in_HSE06_MHz": [13.5, 7.38, 7.35], "axis_of_b_in_HSE06": "-0.52 0.85 -0.10", "quadrupole_coupling_eQVzz/h_MHz": {"HSE06": -0.51, "DD-PBE0": -0.5, "r²SCAN": -0.47, "PBEsol": -0.42, "PBEsol on the mesh": -0.42}, "η_in_HSE06": 0.8}, {"nucleus": "¹⁴N", "count": 1, "place_Å": "-1.67 -0.92 3.41", "from_the_nearest_atom_with_the_most_spin_Å": 2.82, "neighbours": "4 Ga at 1.93 to 1.96 Å", "spin_on_each_atom": {"HSE06": 0.036, "DD-PBE0": 0.037, "r²SCAN": 0.041, "PBEsol": 0.045, "PBEsol on the mesh": 0.044}, "spin_in_its_sphere_in_HSE06": {"s": 0.003, "p": 0.025}, "isotropic_a_MHz": {"HSE06": 8.18, "DD-PBE0": 8.2, "r²SCAN": 9.48, "PBEsol": 8.51, "PBEsol on the mesh": 8.36}, "core's_part_of_a_in_HSE06_MHz": -1.8, "axial_b_MHz": {"HSE06": 1.97, "DD-PBE0": 2.05, "r²SCAN": 2.24, "PBEsol": 2.33, "PBEsol on the mesh": 2.29}, "principal_values_in_HSE06_MHz": [12.1, 6.23, 6.18], "axis_of_b_in_HSE06": "-0.50 -0.30 0.81", "quadrupole_coupling_eQVzz/h_MHz": {"HSE06": 0.47, "DD-PBE0": 0.46, "r²SCAN": 0.45, "PBEsol": 0.41, "PBEsol on the mesh": 0.4}, "η_in_HSE06": 0.81}], "agreement_between_methods": {"about": "Each is against HSE06. The overlap is 1 − Σ|s − s′|/Σ(|s| + |s′|) over all atoms, and is 1 where their spins are the same. The counts and the mean are over the shells above that have a principal value of 5 MHz or more in HSE06, and the mean is of the changes' sizes, in the principal value whose axis lies nearest to that of HSE06's largest.", "DD-PBE0": {"overlap_of_the_atoms'_spins": 0.98, "shells_with_the_same_sign_of_a": "8 of 8", "same_strongest_shell": true, "mean_change_in_the_largest_principal_value_percent": 11}, "r²SCAN": {"overlap_of_the_atoms'_spins": 0.98, "shells_with_the_same_sign_of_a": "8 of 8", "same_strongest_shell": true, "mean_change_in_the_largest_principal_value_percent": 13}, "PBEsol": {"overlap_of_the_atoms'_spins": 0.91, "shells_with_the_same_sign_of_a": "8 of 8", "same_strongest_shell": true, "mean_change_in_the_largest_principal_value_percent": 38}}, "host_crystal": {"space_group": "P6_3mc", "primitive_cell_Å": ["3.1839 0.0000 0.0000", "-1.5920 2.7574 0.0000", "0.0000 0.0000 5.1846"], "supercell_matrix": [[3, -1, 1], [-2, -3, 2], [1, -2, -2]], "nearest_image_Å": 12.6}, "run_times": ["a rough start in PBEsol or PBEsol+U, an HSE06 relaxation, and the couplings in HSE06 and then in the three other methods, and in PBEsol on a mesh, in VASP (157 atoms): 9,964 s on 32 vCPUs (AMD EPYC)."]}